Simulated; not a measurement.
{"formula": "Rb2Cd2Be3F12", "space_group": "P2_13", "property": "Bader charges", "method": {"name": "r²SCAN, with Bader's analysis of the density", "program": "our DFT code", "known_error": "In our tests on over 100 crystals, our DFT code's and VASP's mean charges of an element differed by 0.01 e in the median, and by about 0.3 e at most, in perchlorates, where our DFT code's match a calculation with all the electrons."}, "notes": ["A Bader charge is not an oxidation state: in a salt it's usually smaller, and in an alloy it also counts how the atoms share the space.", "Our own script averages the atoms' charges, and gives any maximum of the density on a bond between two like atoms of a non-metal or metalloid to those atoms.", "The remaining notes are on the crystal's structure and ground state.", "The gap of a halide in r²SCAN is typically 25 to 35% too narrow, by our tests."], "values": {"mean_charges_e": {"Rb": 0.93, "Cd": 1.55, "Be": 1.78, "F": -0.86}, "mean_basin_volumes_Å3": {"Rb": 26.9, "Cd": 14.6, "Be": 1.3, "F": 16.0}}, "structure": {"cell": {"a": 10.397}, "sites": [["Rb", "4a", 0.0563, 0.0563, 0.0563], ["Rb", "4a", 0.2945, 0.2945, 0.2945], ["Cd", "4a", 0.5773, 0.5773, 0.5773], ["Cd", "4a", 0.8352, 0.8352, 0.8352], ["Be", "12b", 0.0258, 0.7399, 0.1249], ["F", "12b", -0.0038, 0.6011, 0.167], ["F", "12b", 0.0092, 0.8303, 0.242], ["F", "12b", 0.0228, 0.9288, 0.7877], ["F", "12b", 0.0708, 0.164, 0.7507]], "relaxed_in": "r²SCAN", "starting_structure": "a measured one from the Crystallography Open Database"}, "ground_state": {"method": "r²SCAN", "program": "our DFT code", "energy_above_hull_meV_per_atom": 7, "magnetic_order": "none"}, "run_times": {"this_property": ["Our DFT code, r²SCAN single point with Bader charges (76 atoms, 32 k-points): 43 s on 16 vCPUs (AMD EPYC)."]}}